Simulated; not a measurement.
{"formula": "NaRhZrO4", "space_group": "Imma", "property": "point defect", "of": {"defect": "Na on Rh's site"}, "method": {"name": "r²SCAN supercell at one k-point, searched from several starting structures in PBEsol, corrected for its size, and set against HSE06's band edges", "program": "VASP 6.6.1, with our DFT code for the band edges and the permittivity, and pydefect 0.10.1 for the correction", "known_error": "This sort of defect wasn't checked systematically, but donors' levels deeper than 0.1 eV were 0.4 eV from measured ones on average, and anion vacancies' 0.6 eV, and localised holes were up to 0.8 eV too deep; formation energies were 0.5 eV off for Schottky and Frenkel pairs, nearly all in halides, and a like calculation of neutral oxygen vacancies was 0.8 eV off."}, "notes": ["Charges from 0 to −2 were calculated, in a supercell of 84 atoms whose images lie 10.7 Å apart. There, at one mean-value k-point, away from Γ, VASP relaxed nine defect structures with PBEsol, and then, with r²SCAN, the best at each charge that the defect held. A relaxation stops, often at its first step in the second functional, once it is predicted to gain under 4 meV more in the first or 8 meV in the second, and that gain is counted. One that runs out of steps may have up to 50 meV left. The size correction (after Kumagai and Oba) uses a static permittivity of 17 to 20 by axis.", "Only the nearest neighbours are listed, so longer bonds may be left out. In such a compound of Rh, HSE06's gap may be too wide as well as too narrow, and the levels' depths err with it. The edges' error also passes into the formation energies of charged states, and of those with a shallow or localised carrier.", "The remaining notes are on the crystal's structure and ground state.", "In our tests on compounds of Rh, Ir, Pd, Pt or Au with oxygen or a halogen, the gap in r²SCAN was typically 30 to 50% narrower than HSE06's, which may itself be too wide."], "caution": "Some of these results are doubtful; see the notes after them.", "values": {"host_band_gap_eV": 3.08, "stable_charges": [0, -1, -2], "further_charges_may_be_stable": true, "transition_levels": [{"charges": "0/-1", "above_valence_band_eV": null, "below_conduction_band_eV": null}, {"charges": "-1/-2", "above_valence_band_eV": 0.88, "below_conduction_band_eV": 2.2, "kind": "hole localised at the defect"}], "formation_energy_with_fermi_level_at_valence_band_top_eV": {"0": null, "-1": 1.42, "-2": 2.3}, "formation_energy_with_fermi_level_in_mid_gap_eV": -0.78, "growth_for_these_energies": {"favours_the_defect": "most", "chemical_potentials_from_elements_at_0_K_eV": {"Na": -2.26, "Rh": -0.94}, "in_equilibrium_with": ["the phases into which the crystal would decompose, in its place", "O₂ gas at 1000 K and 1 bar", "solid ZrO₂ from the Materials Project", "solid NaRhO₂ from the Materials Project", "solid Na₂ZrO₃ from the Materials Project"]}, "opposite_growth": {"chemical_potentials_from_elements_at_0_K_eV": {"Na": -2.35, "Rh": 0.0}, "in_equilibrium_with": ["the phases into which the crystal would decompose, in its place", "elemental Rh", "solid NaRhO₂ from the Materials Project", "solid NaRh₂O₄ from the Materials Project"], "adds_to_formation_energy_eV": 1.03}, "unpaired_electrons": {"-1": 1, "-2": 0}, "capture_of_a_carrier": {"charge_before": -1, "captures": "electron", "zero_phonon_line_eV": 2.2, "relaxation_energy_eV": 0.83, "mean_phonon_energy_meV": 64, "huang_rhys_factor": 13.0, "classical_barrier_to_nonradiative_capture_eV": 0.57, "emission_peak_if_radiative_eV": 1.37, "emission_width_at_300_K_eV": 0.59}}, "structure": {"cell": {"a": 6.469, "b": 6.528, "c": 8.451}, "sites": [["Na", "4e", 0, 0.25, 0.6178], ["Rh", "4c", 0.25, 0.25, 0.25], ["Zr", "4a", 0, 0, 0], ["O", "8h", 0, 0.0485, 0.2469], ["O", "8i", 0.2067, 0.25, 0.0043]], "relaxed_in": "r²SCAN", "starting_structure": "a calculated one from the Alexandria database"}, "ground_state": {"method": "r²SCAN", "program": "our DFT code", "energy_above_hull_meV_per_atom": 107, "magnetic_order": "none"}, "notes_on_the_results": {"notes": ["Aligned by the mean electrostatic potential, HSE06's valence-band top lies 1.02 eV below r²SCAN's, and its conduction-band bottom 0.56 eV above r²SCAN's, whose gap is 1.50 eV with the supercell's settings. Unless it is said below, a deep level stays put while those edges move, so its depth changes by that edge's shift.", "The level (0/−1) isn't given: a further hole may well be held like the one before it, but this method can't show how deeply. At the level (−1/−2) the hole is localised on a single Rh (one with 6 O neighbours). Its energy is taken from the orbital that it empties, in the distorted cell with that orbital filled, since r²SCAN would spread it out, and moves with the valence-band top from r²SCAN to HSE06. It isn't known whether the defect can turn positive.", "At a charge of −2, it has 6 O at 2.34 to 2.38 Å, where Rh had 6 O at 2.09 Å. At a charge of −1 the defect has the localised hole. 68% of its orbital is on one Rh, with 19% in all on two O nearby. The Rh's 6 bonds to O, of 2.07 to 2.11 Å, shorten by between 0.01 and 0.12 Å.", "These energies put the crystal 107 meV per atom above its competing phases of other formulas, so it is taken as level with them, which narrows the chemical potentials' range or fixes them.", "At a charge of −1 the defect can capture an electron from the conduction-band bottom, which frees 2.20 eV. The atoms then move, by 2.1 amu^½ Å in mass-weighted distance, and give 0.83 eV to phonons, so the emission peaks at 1.37 eV. Of that relaxation, 0.31 eV is the correction for the cell's size, mostly for the ions' polarisation beyond it. The motion and its forces are only those within the cell. By the forces that set off that motion, the phonons' mean energy is 64 meV, and so the Huang–Rhys factor is 13. That makes the band 0.54 eV wide at half its height in the cold, and 0.59 eV at 300 K. The two states' parabolas cross 0.57 eV up, which is the classical barrier to capture without light. Any error in HSE06's gap passes into these energies. Stiff modes rule the phonons' mean energy, so the Huang–Rhys factor is a lower bound. The electron is taken from its band's edge, though by this method it first traps itself in this crystal, by at least 0.78 eV, which would lower the zero-phonon line by as much. In our tests in GaN, this method's emission peaks were 0.15 to 0.9 eV too low.", "By this method a hole also traps itself in the perfect crystal, by 0.28 eV, so no more than the rest of its depth binds it to the defect.", "These numbers aren't settled, and are only for information. With the Fermi level at the valence-band top, the formation energy came out at 1.34 eV or less at a charge of 0. A bound isn't a run's energy, but that of the next charge with a weakly bound carrier added.", "O₂ is taken as no richer than at 1000 K and 1 bar, and all else is at 0 K. With the Fermi level less than 1.93 eV below the conduction-band bottom its energy is below zero, so it would form until it had pushed the Fermi level back. No growth is in equilibrium with so unstable a crystal. Its own atoms' chemical potentials are on average 0.11 eV higher than those that are used, and one element's may be many times that, which would shift the formation energies, but not the levels."]}, "run_times": {"this_property": ["Our DFT code, r²SCAN single point (14 atoms, 4×4×4 k-mesh): 6 s on 4 vCPUs (Intel Xeon).", "Our DFT code, HSE06 single point with band energies (14 atoms, 4×4×4 k-mesh, bands at 4 k-points): 80 s on 16 vCPUs (Intel Xeon).", "Our DFT code, r²SCAN single point with band energies (14 atoms, 5×5×5 k-mesh, bands at 4 k-points): 10 s on 4 vCPUs (Intel Xeon).", "Our DFT code, r²SCAN DFPT Γ-point phonons, permittivity and Born charges with their ground state (14 atoms, 96 k-points, further k-points of its own for the field's response): 65 s on 16 vCPUs (Intel Xeon).", "pydefect, finite-size charge corrections, 14 runs: 2 to 5 s each on 4 vCPUs (AMD EPYC), summing to 47 s.", "Its runs, timed or not, include those on the perfect crystal, and any on an element, but not those behind its hull of competing phases."]}}